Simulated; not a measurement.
{"formula": "Mn2RhN", "space_group": "R3m", "property": "orbital make-up of the electronic states", "method": {"name": "r²SCAN, with Löwdin's projections of the states", "program": "our DFT code", "known_error": "In our tests on 61 crystals, our DFT code and VASP agreed within 0.05 eV on a centre and 1 point on a share nine times in ten, but another choice of orbitals often changes a share by 10 to 60% of itself, and typically moves a centre by 0.1 eV, or by 0.3 for an early metal's d and 0.7 for a metal's p."}, "notes": ["Our DFT code projects the states on free atoms' orbitals, made orthogonal by Löwdin's method, and our own script averages over energy, so counts and shares are approximate.", "A shell's centre is the mean energy of the middle 80% of its filled states, over all its element's atoms, and its marks are the means around their 10% and 90% points. Its count includes its share of the bonds, so a formally empty shell has one too.", "What a shell has below the lowest energy that is counted, as in the 2s bands of N, O and F, is left out, so its count can be short.", "Energies are from the Fermi level, and states are counted down to −12 eV. A shell may have gaps between its marks, so its centre is a mean and needn't be a level. Weight in a distant band can pull a mark far out, and the centre too.", "Densities of states are of both spins, and are converged to about 5%, except beside narrow peaks and in dips. Those at the Fermi level are averaged over about 0.1 eV, so beside a steep edge they take in its tail.", "The rest of the states lies in shells that aren't named, such as most elements' outer s, or in no orbital, as between the atoms. Most metals' empty p shells aren't projected on, so their neighbours' counts and shares take in part of that weight.", "The remaining notes are on the crystal's structure and ground state.", "r²SCAN can give a metal moments that are too large, or that the real one lacks, and can choose the wrong order.", "r²SCAN's large moments on Mn made several metals' volumes over 5% too large in our tests."], "caution": "The crystal's structure or ground state is in some doubt; see the notes after the results.", "structure": {"cell": {"a": 2.853, "c": 19.599}, "sites": [["Mn", "3a", 0, 0, 0], ["Mn", "3a", 0, 0, 0.2112], ["Rh", "3a", 0, 0, 0.4385], ["N", "3a", 0, 0, 0.606]], "relaxed_in": "r²SCAN", "starting_structure": "a calculated one from the Alexandria database"}, "values": {"filled_shells": {"Mn 3d": {"electrons_per_atom": 5.4, "centre_eV": -3.16, "lower_mark_eV": -5.9, "upper_mark_eV": -1.0}, "Rh 4d": {"electrons_per_atom": 8.3, "centre_eV": -2.59, "lower_mark_eV": -4.5, "upper_mark_eV": -0.8}, "N 2p": {"electrons_per_atom": 4.4, "centre_eV": -5.47, "lower_mark_eV": -7.5, "upper_mark_eV": -1.7}}, "states_at_the_fermi_level_per_eV_per_atom": 0.48, "mean_states_per_eV_per_atom_in_ranges_from_the_fermi_level": {"−1.5 to 0 eV": 0.78, "−0.3 to 0 eV": 0.47, "0 to 0.3 eV": 0.47, "0 to 1.5 eV": 0.49}, "shares_at_the_fermi_level_percent": {"Mn 3d": 39, "Rh 4d": 38, "N 2p": 11, "the rest": 12}, "states_at_the_fermi_level_per_eV_per_atom_of_its_element": {"Mn 3d": 0.37, "Rh 4d": 0.73, "N 2p": 0.2}}, "ground_state": {"method": "r²SCAN", "program": "our DFT code", "energy_above_hull_meV_per_atom": 59, "magnetic_order": "antiferromagnetic"}, "notes_on_the_results": {"notes": ["Within 1.5 eV of the Fermi level the density of states, per eV and atom and averaged over about 0.1 eV, is highest (1.16) at the lower end of that range. Within 1.5 eV of the Fermi level it is lowest (0.44) at +0.55 eV.", "The remaining notes are on the crystal's structure and ground state.", "In its magnetic order, a distortion strains the crystal by up to 0.8% and shifts atoms by up to 0.04 Å, which is averaged out in the structure that is given."]}, "run_times": {"this_property": ["Our DFT code, r²SCAN single point with density of states (8 atoms, 576 k-points, 3,220-point k-mesh for the density of states, spin-polarised): 90 s on 16 vCPUs (Intel Xeon)."]}}